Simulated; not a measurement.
{"formula": "ZrCuP", "space_group": "P-6m2", "property": "band gap", "method": {"name": "HSE06, without phonons or spin–orbit coupling", "program": "dft", "known_error": "In our tests HSE06 closed several narrow gaps, of up to 0.3 eV, and an optical one of 0.75 eV. A zero can also be false where the real crystal has a lower symmetry."}, "values": {"band_gap_eV": 0.0}, "structure": {"cell": {"a": 3.798, "c": 3.644}, "sites": [["Zr", "1a", 0, 0, 0], ["Cu", "1d", "1/3", "2/3", 0.5], ["P", "1f", "2/3", "1/3", 0.5]], "relaxed_in": "r²SCAN", "starting_structure": "a calculated one from the Alexandria database"}, "ground_state": {"method": "r²SCAN", "program": "dft", "energy_above_hull_meV_per_atom": 85, "band_gap_eV": 0.0, "magnetic_order": "none"}, "notes_on_the_results": {"notes": ["The valence and conduction bands overlap, by at least 0.53 eV."]}, "run_times": {"this_property": ["HSE06 single point with band energies (3 atoms, 392 k-points, bands at 10 k-points): 15 s on 16 vCPUs (AMD EPYC)."]}}